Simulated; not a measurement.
{"formula": "SrCO3", "space_group": "Pnma", "property": "relaxed structure and ground state", "method": {"name": "PBEsol", "program": "dft", "in_general": "The crystal is relaxed with density functional theory in a plane-wave PAW code, using PBEsol, a GGA functional, with spin. DFT starts from a learned potential's guess (PET-MAD or PET-OMat) where that lies near the starting structure, and from the starting structure too where the guess goes far. A few collinear magnetic orders are tried wherever a moment survives, and the relaxation keeps the starting symmetry unless such an order lowers it. All this is at 0 K, for perfectly ordered crystals, without zero-point energy, spin–orbit coupling, a Hubbard U or long-range dispersion forces."}, "structure": {"cell": {"a": 5.958, "b": 5.09, "c": 8.389}, "sites": [["Sr", "4c", 0.2437, 0.25, 0.0837], ["C", "4c", 0.0865, 0.25, 0.7417], ["O", "4c", 0.0959, 0.25, 0.5881], ["O", "8d", 0.0874, 0.0304, 0.819]], "relaxed_in": "PBEsol", "starting_structure": "a measured one from the Crystallography Open Database", "before_relaxation": {"space_group": "Pnma", "cell": {"a": 6.02, "b": 5.093, "c": 8.376}, "sites": [["Sr", "4c", 0.2417, 0.25, 0.0841], ["C", "4c", 0.08, 0.25, 0.742], ["O", "4c", 0.095, 0.25, 0.587], ["O", "8d", 0.088, 0.031, 0.819]]}}, "values": {"volume_Å3_per_atom": 12.72, "density_g_per_cm3": 3.85, "formation_energy_eV_per_atom": -2.369, "band_gap_eV": 4.42, "least_direct_gap_eV": 4.44, "magnetic_order": "none"}, "measured": ["Measured at an unlisted temperature: a = 6.020 Å, b = 5.093 Å and c = 8.376 Å (Pannhorst and Löhn, Zeitschrift für Kristallographie 131, 455, 1970; COD 9008198). The relaxed volume is 0.9% smaller. In the measured cell, the relaxed fractional coordinates put every atom within 0.04 Å of its measured place."], "notes_on_the_results": {"notes": ["Relaxed SrCO₃: space group Pnma, 20 atoms in the primitive cell, 12.72 Å³ per atom, 3.85 g/cm³", "Neighbours: Sr has 9 O at 2.55 to 2.72 Å. C has 3 O at 1.29 Å. O1 has 1 C at 1.29 Å and 3 Sr (1 at 2.55 and 2 at 2.72 Å). O2 has 1 C at 1.29 Å and 3 Sr (1 at 2.57, 1 at 2.64 and 1 at 2.65 Å). The shortest Sr–C distance is 3.02 Å.", "Formation energy: −2.369 eV per atom, from fcc Sr (space group Fm-3m), graphite (space group P6_3/mmc) and O₂ molecules.", "Magnetism: no moments survive from a start with parallel spins.", "Band gap (PBEsol): 4.42 eV, indirect, from the zone-boundary point k = (0.5, 0, 0) to Γ. The least direct gap is 4.44 eV, at Γ. Here k is in the reciprocal axes of the conventional cell."]}, "run_times": {"this_calculation": ["PBEsol single point, 2 runs (20 atoms): 10 s (160 k-points) and 25 s (36 k-points, spin-polarised) on 4 vCPUs.", "PBEsol relaxation (20 atoms, 36 k-points, 8 steps): 20 s on 4 vCPUs (AMD EPYC).", "PBEsol single point with band energies, 2 runs (20 atoms, 36 k-points): 5 s (bands at 15 k-points) and 11 s (bands at 71 k-points) on 4 vCPUs (AMD EPYC).", "Together these used 4.7 vCPU-minutes."]}}